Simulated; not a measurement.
{"formula": "Cu2HfTe3", "space_group": "C2/m", "property": "effective masses", "method": {"name": "r²SCAN without spin–orbit coupling or phonons, as the bare bands' conductivity masses, averaged over each edge's carriers at 300 K", "program": "The DFT code and BoltzTraP2 26.3.1"}, "notes": ["A carrier's mass is the harmonic mean over directions.", "The distance to the next band is the least at one k-point, among the states within 0.1 eV of the edge.", "Spin–orbit coupling on its heavy atoms can change the masses markedly.", "Coordinates of k are in the reciprocal axes of the conventional cell.", "The remaining notes are on the crystal's structure and ground state.", "The ground state's two gaps alone don't show whether spin–orbit coupling has inverted the bands.", "r²SCAN puts Cu's and Ag's filled d levels too high, so such a compound's gap is typically 0.6 to 1.1 eV too narrow, and can close."], "caution": "Some of these results are doubtful; see the notes after them.", "values": {"electron_mass_mₑ": 0.65, "electron_masses_by_direction_mₑ": {"along b": 0.27, "at 12° from [101]": 1.5, "at 23° from c": 3.3}, "electron_density_of_states_mass_mₑ": 1.4, "effective_density_of_conduction_states_at_300_K_per_cm3": 4.4e+19, "conduction_bottom_at": "zone-boundary point k = (0, 0, 0.5)", "distance_to_the_next_conduction_band_eV": 0.37, "hole_mass_mₑ": 0.32, "hole_masses_by_direction_mₑ": {"along b": 0.14, "at 25° from c": 0.74, "at 13° from [101]": 1.1}, "hole_density_of_states_mass_mₑ": 0.45, "effective_density_of_valence_states_at_300_K_per_cm3": 7.7e+18, "valence_top_at": "Γ", "distance_to_the_next_valence_band_eV": 0.22}, "structure": {"cell": {"a": 20.421, "b": 4.079, "c": 7.314, "beta": 98.89}, "sites": [["Cu", "4i", 0.0487, 0, 0.1492], ["Cu", "4i", 0.2859, 0, 0.5752], ["Hf", "4i", 0.3535, 0, 0.9469], ["Te", "4i", 0.0807, 0, 0.8226], ["Te", "4i", 0.2496, 0, 0.2176], ["Te", "4i", 0.4152, 0, 0.6389]], "relaxed_in": "r²SCAN", "starting_structure": "a measured one from the Crystallography Open Database"}, "ground_state": {"method": "r²SCAN", "program": "dft", "energy_above_hull_meV_per_atom": 0, "magnetic_order": "none"}, "notes_on_the_results": {"notes": ["The gap of these bands, 0.21 eV, is well under HSE06's with spin–orbit coupling, 0.40, so a light band's mass is probably too light."], "on_the_method": {"known_error": "These bands' gap is far from HSE06's, which our tests don't cover, and a light band's mass can then be off by a factor of two or more."}}, "run_times": {"this_property": ["r²SCAN single point with band energies, 6 runs (12 atoms, 100 k-points): from 10 s (bands at 58 k-points) to 28 s (bands at 320 k-points) on 16 vCPUs (AMD EPYC), summing to 2.0 min.", "BoltzTraP2, band interpolation and Boltzmann transport (12 atoms, 4 bands, 525 irreducible k-points): 28 s on 4 vCPUs (AMD EPYC).", "Together these used 34 vCPU-minutes."]}}